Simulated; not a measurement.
{"formula": "C4H5AgN2", "space_group": "P2_1/c", "property": "Seebeck coefficient against doping and temperature", "of": {"carriers": "holes"}, "method": {"name": "Boltzmann equation at a constant relaxation time, on HSE06's bands with spin–orbit coupling, as our own script fitted them to its levels and r²SCAN's", "program": "The DFT code and BoltzTraP2 26.3.1", "known_error": "In our only tests with gaps over 1 eV in r²SCAN, on three oxides and TiCoSb, whose gaps reach 2.2 eV, it fell short of all 14 measured coefficients, typically by a third. Our checks add no k-points between the lines that a note describes, so a value can occasionally be off by several times what they show, above all where many bands cross near an edge, as in a supercell."}, "notes": ["Each mass is that of one parabolic band with as many holes and the same conductivity or Seebeck coefficient.", "The values without an axis are for grains of all orientations side by side. In so low a symmetry the axes are the conductivity's principal ones, which are found anew at each doping and temperature.", "While one sign of carrier conducts, the coefficient depends on how the relaxation time changes with energy, and not on its length. The second set of values has scattering in proportion to the density of states, which in doped crystals missed measurements by more, nearly always falling short, and sometimes had the wrong sign.", "The highest power factor is sought among the dopings of 10¹⁷ to 10²¹ per cm³ that give the coefficient the carriers' own sign, and leave the Fermi level within 0.5 eV of the gap.", "Doping only moves the Fermi level in the static crystal's bands, which is crude at 10²¹ per cm³. Phonon drag and polarons are left out, and whether the crystal can be so doped or so heated isn't calculated.", "The remaining notes are on the crystal's structure and ground state.", "The gap in r²SCAN+rVV10 is typically 20 to 30% too narrow, by our tests."], "values": {"net_doping_per_cm3": [1e+18, 1e+19, 1e+20, 1e+21], "seebeck_coefficient_microvolt_per_K": {"300 K": [713, 515, 317, 122], "600 K": [760, 562, 363, 161], "900 K": [780, 581, 382, 180]}, "seebeck_coefficient_with_scattering_by_density_of_states_microvolt_per_K": {"300 K": [697, 499, 302, 114], "600 K": [751, 552, 354, 154], "900 K": [777, 579, 380, 180]}, "seebeck_coefficient_by_axis_microvolt_per_K": {"best conducting": {"300 K": [710, 511, 313, 121], "600 K": [760, 562, 363, 162], "900 K": [780, 582, 383, 180]}, "second": {"300 K": [712, 514, 316, 120], "600 K": [755, 556, 358, 154], "900 K": [774, 575, 376, 173]}, "third": {"300 K": [738, 539, 340, 138], "600 K": [778, 579, 380, 176], "900 K": [795, 596, 397, 194]}}, "conductivity_over_relaxation_time_1e18_per_ohm_m_s": {"300 K": [0.0073, 0.073, 0.73, 6.8], "600 K": [0.0061, 0.061, 0.61, 5.7], "900 K": [0.005, 0.05, 0.5, 4.6]}, "conductivity_over_relaxation_time_by_axis_1e18_per_ohm_m_s": {"best conducting": {"300 K": [0.012, 0.12, 1.2, 11], "600 K": [0.01, 0.1, 1.0, 9.4], "900 K": [0.0084, 0.084, 0.84, 7.7]}, "second": {"300 K": [0.0076, 0.076, 0.75, 7.1], "600 K": [0.0062, 0.062, 0.62, 5.6], "900 K": [0.005, 0.05, 0.49, 4.5]}, "third": {"300 K": [0.0019, 0.019, 0.2, 2.1], "600 K": [0.0019, 0.019, 0.19, 1.9], "900 K": [0.0017, 0.017, 0.17, 1.6]}}, "fermi_level_below_the_valence_band_top_eV": {"300 K": [-0.16, -0.1, -0.04, 0.04], "600 K": [-0.36, -0.24, -0.12, 0.02], "900 K": [-0.58, -0.4, -0.22, -0.02]}, "conductivity_mass_in_electron_masses": {"300 K": [3.9, 3.9, 3.9, 4.1], "600 K": [4.6, 4.6, 4.6, 5.0], "900 K": [5.6, 5.6, 5.7, 6.1]}, "seebeck_mass_in_electron_masses": {"300 K": [5.5, 5.5, 5.4, 4.6], "600 K": [3.9, 3.9, 3.9, 3.4], "900 K": [3.1, 3.1, 3.0, 2.7]}, "highest_power_factor_over_relaxation_time_1e10_W_per_m_K2_s": {"300 K": 11, "600 K": 15, "900 K": 15}, "doping_at_that_power_factor_per_cm3": {"300 K": 5e+20, "600 K": 7e+20, "900 K": 8e+20}, "seebeck_coefficient_at_that_power_factor_microvolt_per_K": {"300 K": 173, "600 K": 189, "900 K": 197}, "gap_of_these_bands_eV": 4.57}, "structure": {"cell": {"a": 7.372, "b": 5.81, "c": 12.807, "beta": 121.6}, "sites": [["Ag", "2a", 0, 0, 0], ["Ag", "2b", 0.5, 0, 0], ["C", "4e", 0.1565, 0.0655, 0.2717], ["C", "4e", 0.2646, 0.5464, 0.8818], ["C", "4e", 0.2666, 0.7368, 0.2443], ["C", "4e", 0.308, 0.5442, 0.1842], ["N", "4e", 0.1581, 0.5724, 0.685], ["N", "4e", 0.3353, 0.746, 0.3643], ["H", "4e", 0.0805, 0.2317, 0.2492], ["H", "4e", 0.1595, 0.4795, 0.1054], ["H", "4e", 0.2975, 0.4918, 0.9704], ["H", "4e", 0.3848, 0.0973, 0.7482], ["H", "4e", 0.4125, 0.598, 0.1517]], "relaxed_in": "r²SCAN+rVV10", "starting_structure": "a measured one from the Crystallography Open Database"}, "ground_state": {"method": "r²SCAN+rVV10", "program": "dft", "energy_above_hull_meV_per_atom": 194, "magnetic_order": "none"}, "notes_on_the_results": {"notes": ["The bands are r²SCAN's, corrected by a fit to HSE06's own levels at 36 k-points. Near the edges the fit misses a point that is left out of it by about 3 meV, on average.", "The bands have a gap of 4.57 eV, against a gap of 3.76 eV in r²SCAN with spin–orbit coupling.", "Within 0.3 eV of their top, the valence bands have maxima at the zone-boundary point k = (0.5, 0, 0) (one valley, shared by 2 bands) and at the zone-boundary point k = (0.5, 0.5, 0) (one valley, 0.18 eV lower). Here k is in the reciprocal axes of the conventional cell. Valleys with a barrier of under 15 meV between them count as one. Where two bands cross, the interpolation can make the crossing look like a valley.", "The sums count the calculated bands' states within 1.2 eV of the band edges, with BoltzTraP2's limit on the Fermi function's argument (fd._FD_XMAX) set to 60. For the second set, our script finds the mean squared velocity at each energy in bins of 0.005 meV, on up to eight randomly shifted k-meshes.", "BoltzTraP2 interpolated the bands from 544 k-points that symmetry leaves distinct, and misses further points near the edges by about 1 meV. The crystal's lattice planes lie up to 10.9 Å apart, so each k-point near a band edge was put on a line of 12 across the zone, at right angles to those planes. As a check, the sums were repeated with lines of half as many, and with a Fourier series that is smoother from one line to the next, each time with other random shifts. That changes the given tables of Seebeck coefficients and conductivities by 3% or less, with a coefficient's size taken as at least 86 μV/K and at most 500.", "The remaining notes are on the crystal's structure and ground state.", "Its volume ends 7% smaller than in the measured structure from which it began. The calculation leaves out thermal and zero-point expansion."]}, "run_times": {"this_property": ["r²SCAN single point (48 atoms, 18 k-points): 17 s on 4 vCPUs (AMD EPYC).", "r²SCAN single point (48 atoms, 90 k-points): 19 s on 16 vCPUs (AMD EPYC).", "r²SCAN single point with band energies, 2 runs (48 atoms, 18 k-points): 11 s (bands at 26 k-points) and 19 s (bands at 73 k-points) on 16 vCPUs (AMD EPYC).", "r²SCAN+SOC single point with band energies, 8 runs (48 atoms, 18 k-points): from 16 s (bands at 4 k-points) to 2.5 min (bands at 59 k-points) on 16 vCPUs, summing to 7.9 min.", "Gaussian-process model of a hybrid's correction to the bands, 3 runs: 1 to 2 s each on 4 vCPUs (Intel Xeon), summing to 5 s.", "HSE06+SOC single point with band energies, 5 runs (48 atoms, 12 k-points, bands at 6 k-points, light settings): 2.4 to 3.9 min each on 32 vCPUs (Intel Xeon), summing to 15 min.", "r²SCAN+SOC single point with band energies, 5 runs (48 atoms, 18 k-points): from 65 s (bands at 68 k-points) to 2.9 min (bands at 67 k-points) on 16 vCPUs (Intel Xeon), summing to 8.5 min.", "BoltzTraP2, band interpolation and Boltzmann transport, 3 runs (48 atoms, 12 bands): from 14 s (334 irreducible k-points) to 18 s (544 irreducible k-points) on 4 vCPUs (Intel Xeon), summing to 49 s.", "BoltzTraP2, band interpolation and search for valleys (48 atoms, 12 bands, 211 irreducible k-points): 3 s on 4 vCPUs (Intel Xeon).", "Together these used 13 vCPU-hours."]}}